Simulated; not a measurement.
{"formula": "Rb2Hg3ZnF12", "space_group": "R-3m", "property": "Bader charges", "method": {"name": "r²SCAN, with Bader's analysis of the density", "program": "our DFT code", "known_error": "In our tests on over 100 crystals, our DFT code's and VASP's mean charges of an element differed by 0.01 e in the median, and by about 0.3 e at most, in perchlorates, where our DFT code's match a calculation with all the electrons."}, "notes": ["A Bader charge is not an oxidation state: in a salt it's usually smaller, and in an alloy it also counts how the atoms share the space.", "Our own script averages the atoms' charges, and gives any maximum of the density on a bond between two like atoms of a non-metal or metalloid to those atoms.", "Electrons between the atoms, as in an electride, count as an atom's unless the density has a maximum there.", "The values leave out spin–orbit coupling.", "The remaining notes are on the crystal's structure and ground state.", "Without a U, r²SCAN can turn an insulating oxide or halide with moments into a metal.", "r²SCAN can give a metal moments that are too large, or that the real one lacks, and can choose the wrong order."], "caution": "The crystal's structure or ground state is in some doubt; see the notes after the results.", "structure": {"cell": {"a": 7.959, "c": 18.744}, "sites": [["Rb", "6c", 0, 0, 0.3381], ["Hg", "9d", 0.5, 0, 0.5], ["Zn", "3a", 0, 0, 0], ["F", "18h", 0.1198, 0.8802, 0.9431], ["F", "18h", 0.1286, 0.8714, 0.2095]], "relaxed_in": "r²SCAN", "starting_structure": "a calculated one from the Alexandria database"}, "values": {"mean_charges_e": {"Rb": 0.94, "Hg": 1.49, "Zn": 1.62, "F": -0.67}, "mean_basin_volumes_Å3": {"Rb": 30.0, "Hg": 17.0, "Zn": 7.8, "F": 16.2}}, "ground_state": {"method": "r²SCAN", "program": "our DFT code", "energy_above_hull_meV_per_atom": 64, "magnetic_order": "antiferromagnetic", "kind_of_order_is_decided_in_this_method": false}, "notes_on_the_results": {"notes": ["The basins leave out 8% of the cell, where the density is under 0.001 electrons per bohr³.", "The remaining notes are on the crystal's structure and ground state.", "The magnetic order is undecided, since the lowest states are too close to rank with confidence.", "The ground state's Fermi level lies about 0.3 eV below a gap of about 2.7 eV, with 4 holes between them for every 36 atoms."]}, "run_times": {"this_property": ["Our DFT code, r²SCAN single point with Bader charges (36 atoms, 200 k-points, spin-polarised): 72 s on 16 vCPUs (Intel Xeon)."]}}